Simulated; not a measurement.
{"formula": "Ca4AlP", "space_group": "P2/c", "property": "electric field gradients and quadrupole couplings", "method": {"name": "r²SCAN", "program": "dft", "known_error": "In our tests on 74 crystals, 83 quadrupole couplings of various elements lay typically 10% from the measured ones, and within 25% four times in five, though small ones can be far off."}, "notes": ["The gradients are for atoms at rest. Vzz is the tensor's principal value of largest size. A coupling is the size of eQVzz/h, for the isotope's tabulated quadrupole moment Q (Stone, IAEA, INDC(NDS)-0833, 2021). A site's number counts its element's sites in the structure's order."], "caution": "Some of these results are doubtful; see the notes after them.", "structure": {"cell": {"a": 7.188, "b": 7.525, "c": 7.495, "beta": 97.33}, "sites": [["Ca", "4g", 0.2288, 0.0761, 0.0995], ["Ca", "4g", 0.2535, 0.4499, 0.4973], ["Al", "2e", 0, 0.757, 0.25], ["P", "2f", 0.5, 0.3227, 0.25]], "relaxed_in": "r²SCAN", "starting_structure": "a calculated one from the Open Quantum Materials Database"}, "values": {"sites": {"Ca1": {"Vzz_1e21_V_per_m2": 5.05, "asymmetry": 0.53, "isotope": "43Ca", "quadrupole_coupling_size_MHz": 4.99, "highest_NQR_line_MHz": 1.04}, "Ca2": {"Vzz_1e21_V_per_m2": -1.61, "asymmetry": 0.86, "isotope": "43Ca", "quadrupole_coupling_size_MHz": 1.59, "highest_NQR_line_MHz": 0.314}, "Al": {"Vzz_1e21_V_per_m2": 0.52, "asymmetry": 0.78, "Vzz_axis": "at 77° to its shortest bond (to Ca)", "isotope": "27Al", "quadrupole_coupling_size_MHz": 1.86, "highest_NQR_line_MHz": 0.509}, "P": {"Vzz_1e21_V_per_m2": -1.64, "asymmetry": 0.18}}}, "ground_state": {"method": "r²SCAN", "program": "dft", "energy_above_hull_meV_per_atom": 84, "magnetic_order": "none"}, "notes_on_the_results": {"notes": ["By Löwdin's projections, Al's p orbital along the axis of Vzz holds 1.08 electrons, and the two across it 1.09 each on average. These counts move charge from anions to cations, so they compare only between sites with like neighbours, and to about 0.03 electron. In our tests an imbalance of under 0.2 electron followed the gradient poorly.", "At Ca1, Ca2 and P, a coarser mesh of k-points may change the gradient by up to a quarter, or by 0.04 × 10²¹ V/m² where it is small.", "Where the asymmetry is near 1, Vzz's sign and axis say little."]}, "run_times": {"this_property": ["r²SCAN single point with electric field gradients, 2 runs (12 atoms): 7 s (224 k-points) and 12 s (504 k-points) on 16 vCPUs (AMD EPYC).", "r²SCAN single point (12 atoms, 224 k-points): 26 s on 16 vCPUs (Intel Xeon).", "Together these used 12 vCPU-minutes."]}}